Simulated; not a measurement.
{"formula": "Sr2ZrO4", "space_group": "Pbam", "property": "point defect", "of": {"defect": "Cl on O's site", "site": ["O", "4g", 0.2146, 0.0458, 0]}, "method": {"name": "r²SCAN supercell at one k-point, searched from several starting structures in PBEsol, corrected for its size, and set against HSE06's band edges", "program": "VASP 6.6.1, with our DFT code for the band edges and the permittivity, and pydefect 0.10.1 for the correction"}, "notes": ["Charges from +1 to −1 were calculated, in a supercell of 84 atoms whose images lie 11.8 Å apart. There, at one mean-value k-point, away from Γ, VASP relaxed eleven defect structures with PBEsol, and then, with r²SCAN, the best at each charge that the defect held. A relaxation stops, often at its first step in the second functional, once it is predicted to gain under 4 meV more in the first or 8 meV in the second, and that gain is counted. One that runs out of steps may have up to 50 meV left. The size correction (after Kumagai and Oba) uses a static permittivity of 12 to 50 by axis. Of two sites it is on the one that is lowest at a charge of +1, by 1.07 eV in PBEsol. Its other charges were started only there, and on another site its levels may differ.", "The remaining notes are on the crystal's structure and ground state.", "The gap in r²SCAN is typically 20 to 30% too narrow, by our tests."], "caution": "Some of these results are doubtful; see the notes after them.", "values": {"host_band_gap_eV": 5.11, "stable_charges": [1, 0], "further_charges_may_be_stable": true, "transition_levels": [{"charges": "+1/0", "above_valence_band_eV": 4.51, "below_conduction_band_eV": 0.6, "kind": "electron localised at the defect"}], "formation_energy_with_fermi_level_at_valence_band_top_eV": {"+1": -2.8, "0": 1.72}, "formation_energy_with_fermi_level_in_mid_gap_eV": -0.24, "growth_for_these_energies": {"favours_the_defect": "most", "chemical_potentials_from_elements_at_0_K_eV": {"Cl": -4.38, "O": -5.95}, "in_equilibrium_with": ["the phases into which the crystal would decompose, in its place", "elemental Sr", "solid SrO from the Materials Project", "solid Sr₄OCl₆ from the Materials Project"]}, "unpaired_electrons": {"+1": 0, "0": 1}, "capture_of_a_carrier": {"charge_before": 0, "captures": "hole", "zero_phonon_line_eV": 4.51, "relaxation_energy_eV": 1.11, "mean_phonon_energy_meV": 56, "huang_rhys_factor": 19.9, "classical_barrier_to_nonradiative_capture_eV": 2.59, "emission_peak_if_radiative_eV": 3.4, "emission_width_at_300_K_eV": 0.66}}, "structure": {"cell": {"a": 6.052, "b": 10.252, "c": 3.381}, "sites": [["Sr", "4g", 0.0669, 0.3204, 0], ["Zr", "2b", 0, 0, 0.5], ["O", "4g", 0.2146, 0.0458, 0], ["O", "4h", 0.1322, 0.8139, 0.5]], "relaxed_in": "r²SCAN", "starting_structure": "a calculated one from the Open Quantum Materials Database"}, "ground_state": {"method": "r²SCAN", "program": "our DFT code", "energy_above_hull_meV_per_atom": 30, "magnetic_order": "none"}, "notes_on_the_results": {"notes": ["Aligned by the mean electrostatic potential, HSE06's valence-band top lies 0.75 eV below r²SCAN's, and its conduction-band bottom 0.30 eV above r²SCAN's, whose gap is 4.06 eV with the supercell's settings. Unless it is said below, a deep level stays put while those edges move, so its depth changes by that edge's shift.", "At the level (+1/0) the electron is localised on a single Zr (one with 1 Cl and 5 O neighbours). Its energy is taken from the orbital that it fills, in the distorted cell with that orbital empty, since r²SCAN would spread it out, and moves with the conduction-band bottom from r²SCAN to HSE06. It isn't known whether the defect can turn negative, since no starting structure put a second electron into the first one's distortion.", "At a charge of +1, it has 3 Sr at 2.68 to 2.98 Å, 2 Zr at 2.69 Å and 7 O at 3.03 to 3.24 Å, where O had 2 Zr at 2.18 Å, 3 Sr at 2.54 to 2.95 Å and 7 O at 2.76 to 3.36 Å, and lies 0.3 Å off the site. At a charge of 0 the defect has the localised electron. 58% of its orbital is on one Zr, with 7% on one O nearby. The Zr's 5 bonds to O, of 2.01 to 2.20 Å, change by between −0.01 and +0.19 Å, and its bond to Cl, of 2.69 Å, lengthens by 0.04 Å.", "These energies put the crystal 30 meV per atom above its competing phases of other formulas, which is within the functional's error, so it is taken as level with them, which narrows the chemical potentials' range or fixes them.", "At a charge of 0 the defect can capture a hole from the valence-band top, which frees 4.51 eV. The atoms then move, by 2.4 amu^½ Å in mass-weighted distance, and give 1.11 eV to phonons, so the emission peaks at 3.40 eV. Of that relaxation, 0.35 eV is the correction for the cell's size, mostly for the ions' polarisation beyond it. The motion and its forces are only those within the cell. By the forces that set off that motion, the phonons' mean energy is 56 meV, and so the Huang–Rhys factor is 20. That makes the band 0.59 eV wide at half its height in the cold, and 0.66 eV at 300 K. The two states' parabolas cross 2.6 eV up, which is the classical barrier to capture without light. Any error in HSE06's gap passes into these energies. Stiff modes rule the phonons' mean energy, so the Huang–Rhys factor is a lower bound. The hole is taken from its band's edge, though by this method it first traps itself in this crystal, by 0.61 eV, which would lower the zero-phonon line by as much. In our tests in GaN, this method's emission peaks were 0.15 to 0.9 eV too low.", "At a charge of −1 the extra electrons spread widely from each of the search's usual starting structures that settled in PBEsol, whose conduction band lies too low. So four distorted starting structures were relaxed again at a k-point where that band lies 0.49 eV higher. None gave a settled structure with those electrons localised in the gap. A DX centre isn't ruled out.", "By this method an electron also traps itself in the perfect crystal, by 0.30 eV, so no more than the rest of its depth binds it to the defect.", "Cl₂ and O₂ are taken as no richer than at 1000 K and 1 bar, and all else is at 0 K. With the Fermi level less than 2.80 eV above the valence-band top its energy is below zero, so it would form until it had pushed the Fermi level back.", "Only the nearest neighbours are listed, so longer bonds may be left out. HSE06 often makes so wide a gap too narrow, by a few tenths of an eV or, in the widest, by over 2 eV, so levels may lie further from one edge or both than is given, and one just inside the true gap may be missed. The edges' error also passes into the formation energies of charged states, and of those with a shallow or localised carrier.", "The remaining notes are on the crystal's structure and ground state.", "Another structure of this formula, one built by analogy in space group P4_2/ncm, lies 15 meV per atom below the crystal."], "on_the_method": {"known_error": "Twenty donors' levels were 0.15 eV from measured ones on average, but the seven deeper than 0.1 eV were 0.4 off and the worst 1.4; formation energies were 0.5 eV off for Schottky and Frenkel pairs, nearly all in halides, and a like calculation of neutral oxygen vacancies was 0.8 eV off."}}, "run_times": {"this_property": ["Our DFT code, r²SCAN single point (14 atoms, 48 k-points): 11 s on 4 vCPUs (AMD EPYC).", "Our DFT code, HSE06 single point with band energies (14 atoms, 30 k-points, bands at 3 k-points): 43 s on 16 vCPUs (AMD EPYC).", "Our DFT code, r²SCAN single point with band energies (14 atoms, 135 k-points, bands at 4 k-points): 17 s on 4 vCPUs (AMD EPYC).", "Our DFT code, r²SCAN DFPT Γ-point phonons, permittivity and Born charges with their ground state (14 atoms, 48 k-points, further k-points of its own for the field's response): 21 s on 16 vCPUs (AMD EPYC).", "pydefect, finite-size charge corrections, 13 runs: 2 to 5 s each on 4 vCPUs (AMD EPYC), summing to 40 s.", "Its runs, timed or not, include those on the perfect crystal, and any on an element, but not those behind its hull of competing phases."]}}